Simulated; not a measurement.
{"material": "amorphous SiO₂/largely crystalline HfO₂ with an oxide layer of 50% Al and 50% Sc", "family": "dipole layers between amorphous silica and largely crystalline hafnia", "design": {"dopant": "Sc", "codopant": "Al", "share": 50}, "added_cations_1e14_per_cm2": {"Al": 3.63, "Sc": 3.63}, "method": "Learned potentials made this structure. NEP89 quenched the two films, and PET-MAD relaxed them, and then, with every mass set to 25 u, melted the middle of the stack at 5000 K, held it at 3200 K for 4.5 ps, cooled it to 1400 K in 9 ps and then to 100 K, and relaxed it. r²SCAN at 500 eV (PAW, Γ point, dipole correction) then relaxed it for up to 12 steps, towards 0.12 eV/Å. Atoms tagged 0 stayed where the potentials put them, and those tagged 2 moved as one body. The undoped stacks' and crystalline oxides' values were calculated beforehand in the DFT code, with the same PAW files. A threshold shift is the vacuum step of a blank, which is the same stack with a layer of HfO₂, less this stack's.", "check_against_measurements": "This method missed its check: for six elements, differences between mean shifts were 0.32 V off, where 0.25 was allowed and predicting no change gives 0.44. That supports a large change's direction, and not its size. The other quantities are unchecked. Measured with Al alone, in other stacks: +40 mV for each 10¹⁴/cm² (Suarez-Segovia et al., IEEE Electron Device Letters), and +0.12 V for 0.56 nm of its oxide (Zheng et al., IEEE Transactions on Electron Devices, 2022). Measured with Sc alone, in other stacks: −0.05 V for a whole film of its oxide, with fixed charge taken out (Adachi et al., ECS Transactions 11(4), 157, 2007).", "limits": "There is no silicon channel, gate metal or fixed charge, and the layer was put at the interface by hand. The potentials have no explicit long-range electrostatics. PET-MAD's energies favour large dipoles more than r²SCAN's do, so it probably exaggerates differences between layers. The slab's free faces can set its gap. The melt's height is fixed by an assumed volume for each oxide, which the added thickness mostly repeats.", "note": "This is one small glass. Its step scatters from glass to glass by 0.6 to 1.2 V, depending on the layer, so only the mean of many is a prediction. A state's shares are as the DFT code divides it among the atoms, and another division would give other shares.", "zero_of_the_shifts": "The blank only adds HfO₂ to HfO₂, which should shift nothing, yet its vacuum step lies 0.26 ± 0.05 V from that of the stack with no layer, for an unknown cause. So the zero of these shifts is unsure by about that much, and those from the blank were mostly more negative than the measured ones. This layer's mean shift is negative from the blank and positive from the stack with no layer, so the calculation doesn't show which way it moves a threshold.", "threshold_shift_of_all_cells_V": {"mean": -0.108, "standard_error": 0.071, "cells": 127, "mean_from_the_stack_with_no_layer": 0.156}, "r2SCAN": {"vacuum_step_hafnia_less_silica_eV": -1.353, "slab_gap_eV": 3.681, "highest_filled_state_shares": {"O": 0.94, "Si": 0.0, "Hf": 0.0, "Al": 0.03, "Sc": 0.03}, "lowest_empty_state_shares": {"O": 0.41, "Si": 0.0, "Hf": 0.58, "Al": 0.0, "Sc": 0.01}, "threshold_shift_V": 0.387, "largest_force_left_eV_per_angstrom": 0.098, "dopants": {"Al": {"effective_coordination_number": 3.91, "oxygen_bond_angstrom": 1.761, "share_of_its_oxygens_on_Si": 0.33, "share_of_its_oxygens_on_Hf": 0.53}, "Sc": {"effective_coordination_number": 4.49, "oxygen_bond_angstrom": 2.069, "share_of_its_oxygens_on_Si": 0.56, "share_of_its_oxygens_on_Hf": 0.31}}, "Si_O_Si_bridges": 40, "oxygens_on_one_Si": 16, "O_O_bonds": 0}, "HSE06_on_that_structure": {"vacuum_step_hafnia_less_silica_eV": -1.505, "slab_gap_eV": 4.708}, "structure_from_the_learned_potentials": {"cell_angstrom": [10.5, 10.5, 29.0], "elements": "O Si Si Si O O O Si O O O O O O O Si O O Si Si O O Si O O Si O O Si O Si O Si O Si O O O Si O O O O O Si Si O O O Si O O O O Si O O Si O O O O O Si O Si O Si Si Si O O O O Hf O O O Hf Hf O Hf O Hf Hf O O Hf O O O O Hf O O O O Hf Hf O O O Hf O O Hf O O O O Hf O Hf Hf O O Hf Hf Hf O O O O O O O O O Hf O O Hf Hf Hf Hf O O O O Hf O O O O O Al O Sc O O Sc O Al O O O Sc Sc O O O Al O Al", "tags": "00010101100101010011101101110001011110000001000010010101011110101100010112121211111222221212111212222222112122211212121121221211112122121122211111111111111111111111", "positions_angstrom": [[7.743, 0.365, 5.795], [9.655, 6.299, 8.414], [7.18, 1.645, 6.67], [8.664, 5.91, 11.211], [1.966, 5.513, 5.997], [2.423, 3.342, 9.901], [10.245, 7.582, 7.629], [2.071, 9.583, 10.543], [2.212, 0.701, 10.935], [6.762, 8.245, 5.6], [7.498, 1.3, 8.248], [0.142, 2.425, 10.816], [8.402, 5.485, 7.763], [6.702, 0.359, 13.149], [0.429, 5.288, 8.335], [9.44, 2.986, 11.733], [3.124, 0.401, 7.021], [3.268, 7.054, 7.759], [10.386, 9.618, 12.554], [2.791, 5.656, 14.209], [6.021, 7.476, 15.694], [9.973, 4.476, 6.043], [5.543, 6.064, 11.319], [5.15, 7.292, 12.377], [5.882, 6.712, 7.588], [1.095, 4.769, 16.398], [9.325, 6.386, 12.592], [7.088, 10.294, 10.407], [1.796, 0.036, 7.891], [5.55, 1.588, 6.47], [4.544, 6.226, 8.346], [0.678, 9.096, 11.221], [3.195, 3.532, 8.438], [9.356, 6.662, 9.939], [6.987, 6.242, 16.151], [8.821, 4.304, 11.044], [7.109, 6.308, 11.076], [1.057, 1.199, 8.786], [6.973, 10.341, 8.797], [4.412, 6.795, 5.461], [4.245, 4.676, 7.963], [9.366, 8.758, 5.609], [4.045, 2.17, 8.546], [2.72, 7.075, 13.38], [7.913, 9.271, 6.189], [8.308, 4.665, 6.366], [7.144, 5.593, 5.562], [2.264, 9.379, 8.937], [2.442, 3.87, 16.365], [2.872, 6.86, 6.181], [5.365, 10.351, 8.439], [4.72, 6.401, 9.935], [7.734, 9.245, 7.838], [3.221, 8.872, 11.423], [6.051, 6.814, 5.976], [2.922, 4.352, 13.335], [7.751, 3.126, 6.34], [7.701, 0.346, 11.819], [0.504, 0.509, 13.104], [0.002, 8.637, 13.869], [10.173, 7.795, 16.275], [1.903, 3.441, 7.426], [8.839, 9.754, 12.145], [0.908, 4.65, 6.903], [2.035, 1.54, 14.856], [3.799, 8.104, 12.741], [0.64, 10.018, 6.92], [0.274, 8.526, 6.429], [4.538, 0.976, 7.588], [1.503, 2.007, 10.129], [1.712, 7.989, 5.791], [8.252, 1.849, 11.708], [1.343, 7.321, 19.844], [2.167, 5.837, 21.718], [7.854, 2.508, 19.44], [10.14, 2.341, 21.511], [3.804, 7.724, 19.621], [2.168, 9.337, 21.721], [5.562, 0.695, 17.774], [2.73, 5.795, 19.368], [6.673, 4.141, 19.988], [7.811, 5.781, 19.464], [9.074, 7.344, 19.439], [3.633, 9.336, 23.118], [6.298, 0.593, 22.016], [7.413, 2.344, 21.719], [4.885, 5.842, 21.534], [6.298, 7.591, 22.017], [8.382, 5.844, 15.459], [4.928, 0.59, 23.491], [1.538, 9.275, 18.034], [7.744, 4.093, 23.535], [7.9, 9.222, 19.53], [10.362, 3.743, 16.158], [1.214, 5.798, 17.693], [7.41, 9.342, 21.721], [6.927, 2.242, 17.715], [3.633, 2.335, 23.118], [8.89, 2.341, 23.099], [10.182, 7.591, 23.466], [7.742, 0.594, 23.534], [10.138, 5.84, 21.511], [3.632, 5.836, 23.116], [4.885, 9.341, 21.535], [6.522, 7.626, 19.91], [0.294, 0.555, 18.045], [2.485, 7.585, 23.534], [3.899, 1.914, 12.51], [2.485, 4.086, 23.534], [4.928, 7.587, 23.491], [1.053, 0.586, 21.999], [6.398, 4.711, 16.318], [0.167, 7.746, 18.232], [1.053, 4.086, 21.996], [1.501, 0.585, 19.927], [2.485, 0.586, 23.539], [4.472, 4.349, 16.784], [8.89, 5.84, 23.099], [2.768, 2.415, 19.574], [1.621, 4.106, 19.954], [10.184, 4.088, 23.467], [3.826, 3.918, 18.788], [10.181, 0.591, 23.467], [4.928, 4.09, 23.492], [9.526, 9.525, 18.459], [4.886, 2.343, 21.535], [5.522, 3.03, 14.295], [4.195, 9.331, 13.746], [2.979, 9.562, 19.401], [1.892, 1.804, 17.802], [2.168, 2.335, 21.72], [5.278, 7.784, 18.187], [1.052, 7.587, 21.996], [8.889, 9.34, 23.099], [6.214, 9.26, 14.629], [7.412, 5.841, 21.719], [4.115, 0.836, 19.312], [8.639, 4.33, 18.417], [7.743, 7.591, 23.533], [6.298, 4.092, 22.017], [10.138, 9.341, 21.511], [10.276, 0.324, 16.068], [6.962, 0.615, 19.852], [8.225, 2.195, 15.082], [8.097, 9.092, 14.907], [9.745, 9.28, 15.42], [5.218, 4.618, 11.861], [10.411, 1.94, 14.59], [4.234, 9.443, 17.702], [7.061, 6.603, 17.754], [9.928, 6.657, 14.379], [6.721, 9.398, 17.956], [2.712, 2.114, 16.298], [5.968, 0.396, 15.667], [1.243, 5.682, 14.989], [9.536, 1.805, 18.779], [2.788, 0.657, 13.174], [8.272, 3.643, 16.448], [10.003, 3.234, 13.207], [3.938, 5.648, 15.324], [4.207, 6.094, 17.849], [6.613, 1.719, 14.494], [4.376, 2.172, 16.804], [4.445, 3.501, 12.973]]}, "structure_after_r2SCAN": {"cell_angstrom": [10.5, 10.5, 29.0], "elements": "O Si Si Si O O O Si O O O O O O O Si O O Si Si O O Si O O Si O O Si O Si O Si O Si O O O Si O O O O O Si Si O O O Si O O O O Si O O Si O O O O O Si O Si O Si Si Si O O O O Hf O O O Hf Hf O Hf O Hf Hf O O Hf O O O O Hf O O O O Hf Hf O O O Hf O O Hf O O O O Hf O Hf Hf O O Hf Hf Hf O O O O O O O O O Hf O O Hf Hf Hf Hf O O O O Hf O O O O O Al O Sc O O Sc O Al O O O Sc Sc O O O Al O Al", "tags": "00010101100101010011101101110001011110000001000010010101011110101100010112121211111222221212111212222222112122211212121121221211112122121122211111111111111111111111", "positions_angstrom": [[7.743, 0.365, 5.795], [9.655, 6.299, 8.414], [7.18, 1.645, 6.67], [8.668, 5.985, 11.172], [1.966, 5.513, 5.997], [2.431, 3.364, 9.896], [10.245, 7.582, 7.629], [2.091, 9.626, 10.528], [2.229, 0.746, 10.909], [6.762, 8.245, 5.6], [7.498, 1.3, 8.248], [0.134, 2.477, 10.761], [8.402, 5.485, 7.763], [6.727, 0.449, 13.103], [0.429, 5.288, 8.335], [9.442, 3.066, 11.671], [3.124, 0.401, 7.021], [3.268, 7.054, 7.759], [10.414, 9.704, 12.504], [2.837, 5.716, 14.103], [6.066, 7.553, 15.586], [9.973, 4.476, 6.043], [5.568, 6.12, 11.288], [5.189, 7.36, 12.335], [5.882, 6.712, 7.588], [1.15, 4.853, 16.296], [9.312, 6.472, 12.548], [7.088, 10.32, 10.402], [1.796, 0.036, 7.891], [5.55, 1.588, 6.47], [4.544, 6.226, 8.346], [0.703, 9.143, 11.196], [3.195, 3.532, 8.438], [9.381, 6.726, 9.918], [7.047, 6.33, 16.044], [8.828, 4.384, 10.981], [7.121, 6.389, 11.012], [1.057, 1.199, 8.786], [6.973, 10.341, 8.797], [4.412, 6.795, 5.461], [4.245, 4.676, 7.963], [9.366, 8.758, 5.609], [4.045, 2.17, 8.546], [2.747, 7.136, 13.284], [7.913, 9.271, 6.189], [8.308, 4.665, 6.366], [7.144, 5.593, 5.562], [2.264, 9.379, 8.937], [2.505, 3.968, 16.263], [2.872, 6.86, 6.181], [5.365, 10.351, 8.439], [4.705, 6.424, 9.928], [7.734, 9.245, 7.838], [3.265, 8.954, 11.396], [6.051, 6.814, 5.976], [2.953, 4.401, 13.235], [7.751, 3.126, 6.34], [7.717, 0.428, 11.777], [0.533, 0.595, 13.038], [0.045, 8.714, 13.8], [10.189, 7.874, 16.186], [1.903, 3.441, 7.426], [8.873, 9.858, 12.1], [0.908, 4.65, 6.903], [2.08, 1.647, 14.759], [3.842, 8.172, 12.7], [0.64, 10.018, 6.92], [0.274, 8.526, 6.429], [4.538, 0.976, 7.588], [1.501, 2.036, 10.109], [1.712, 7.989, 5.791], [8.25, 1.934, 11.639], [1.385, 7.439, 19.724], [2.168, 5.948, 21.585], [7.899, 2.623, 19.33], [10.141, 2.453, 21.378], [3.841, 7.816, 19.484], [2.169, 9.449, 21.588], [5.611, 0.802, 17.702], [2.77, 5.889, 19.231], [6.701, 4.252, 19.86], [7.849, 5.891, 19.352], [9.104, 7.458, 19.328], [3.635, 9.447, 22.985], [6.299, 0.704, 21.883], [7.414, 2.456, 21.586], [4.887, 5.954, 21.401], [6.299, 7.702, 21.883], [8.448, 5.923, 15.37], [4.93, 0.701, 23.358], [1.578, 9.37, 17.893], [7.745, 4.204, 23.402], [7.926, 9.319, 19.403], [10.422, 3.828, 16.056], [1.262, 5.893, 17.575], [7.412, 9.454, 21.588], [6.957, 2.37, 17.619], [3.635, 2.447, 22.985], [8.892, 2.453, 22.966], [10.184, 7.703, 23.332], [7.743, 0.706, 23.401], [10.14, 5.952, 21.378], [3.634, 5.948, 22.983], [4.886, 9.453, 21.402], [6.549, 7.728, 19.782], [0.328, 0.66, 17.912], [2.487, 7.697, 23.401], [3.996, 1.946, 12.434], [2.487, 4.198, 23.401], [4.93, 7.699, 23.358], [1.055, 0.698, 21.866], [6.466, 4.802, 16.221], [0.203, 7.856, 18.13], [1.055, 4.198, 21.863], [1.513, 0.688, 19.799], [2.486, 0.697, 23.406], [4.538, 4.43, 16.663], [8.892, 5.952, 22.965], [2.794, 2.517, 19.454], [1.648, 4.22, 19.832], [10.185, 4.199, 23.334], [3.856, 4.024, 18.687], [10.182, 0.702, 23.334], [4.93, 4.201, 23.359], [9.585, 9.634, 18.386], [4.888, 2.454, 21.402], [5.547, 3.103, 14.258], [4.229, 9.391, 13.712], [3.0, 9.652, 19.272], [1.918, 1.919, 17.683], [2.169, 2.446, 21.587], [5.309, 7.878, 18.049], [1.054, 7.699, 21.863], [8.89, 9.452, 22.966], [6.256, 9.359, 14.564], [7.414, 5.953, 21.586], [4.131, 0.936, 19.214], [8.691, 4.441, 18.33], [7.745, 7.702, 23.4], [6.299, 4.203, 21.884], [10.14, 9.452, 21.378], [10.321, 0.394, 15.95], [6.973, 0.724, 19.716], [8.268, 2.266, 15.014], [8.138, 9.18, 14.815], [9.775, 9.354, 15.331], [5.292, 4.677, 11.854], [10.453, 2.024, 14.508], [4.278, 9.553, 17.6], [7.111, 6.702, 17.641], [9.988, 6.738, 14.302], [6.773, 9.485, 17.825], [2.761, 2.213, 16.198], [6.019, 0.486, 15.608], [1.302, 5.758, 14.889], [9.553, 1.921, 18.591], [2.837, 0.731, 13.108], [8.331, 3.739, 16.36], [10.018, 3.323, 13.134], [4.009, 5.72, 15.194], [4.253, 6.178, 17.72], [6.65, 1.802, 14.445], [4.413, 2.254, 16.723], [4.486, 3.546, 12.917]]}, "run_times": ["melt and quench of 2 cells with the learned potential PET-MAD, 64 runs (164 atoms): 2,060 to 5,225 s each on 4 vCPUs (AMD EPYC, Intel Xeon).", "r²SCAN relaxation, 128 runs (164 atoms): 98 to 963 s each on 16 vCPUs (AMD EPYC, Intel Xeon).", "HSE06 single point, 4 runs (164 atoms): 377 to 1,376 s each on 16 vCPUs (AMD EPYC, Intel Xeon)."]}